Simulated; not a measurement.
{"formula": "Cu(C4H4N2)2(ClO4)2", "space_group": "C2/c", "property": "a calculation that gave no result", "of": {"calculation": "the peeling of one layer"}, "method": {"name": "the peeling of one layer, for the crystal as relaxed in r²SCAN+rVV10", "program": "The DFT code for the ground state"}, "notes": ["The remaining notes are on the crystal's structure and ground state.", "Without a U, the gap in r²SCAN+rVV10 of a compound with moments on an open d shell can be several times too narrow.", "r²SCAN+rVV10 can choose the wrong magnetic order, or give one to a crystal that really has none."], "caution": "Some of these results are doubtful; see the notes after them.", "structure": {"cell": {"a": 13.728, "b": 9.62, "c": 9.766, "beta": 97.97}, "sites": [["Cu", "4e", 0, 0.2501, 0.25], ["C", "8f", 0.0728, 0.0117, 0.4225], ["C", "8f", 0.0764, 0.0858, 0.0276], ["C", "8f", 0.0773, 0.4803, 0.4324], ["C", "8f", 0.0793, 0.4209, 0.0361], ["O", "8f", 0.1571, 0.2274, 0.615], ["O", "8f", 0.1735, 0.2601, 0.2942], ["O", "8f", 0.2061, 0.2452, 0.8567], ["O", "8f", 0.2258, 0.4377, 0.7127], ["N", "8f", 0.0021, 0.4009, 0.1033], ["N", "8f", 0.0036, 0.0981, 0.1045], ["H", "8f", 0.1328, 0.0199, 0.3618], ["H", "8f", 0.1397, 0.1528, 0.0489], ["H", "8f", 0.1403, 0.4646, 0.3791], ["H", "8f", 0.1452, 0.3612, 0.0661], ["Cl", "8f", 0.2272, 0.2873, 0.7216]], "relaxed_in": "r²SCAN+rVV10", "starting_structure": "a measured one, of the deuterated compound, from the Crystallography Open Database"}, "ground_state": {"method": "r²SCAN+rVV10", "program": "dft", "energy_above_hull_meV_per_atom": 748, "magnetic_order": "antiferromagnetic"}, "notes_on_the_results": {"notes": ["Those differ slightly, which adds to the error of any difference between the runs, and can by itself fail a check.", "One of the crystal's layers was to be taken out into vacuum, but the free layer's band gap or moments differ so much from the crystal's that its magnetic electrons may have settled in another state, so the two energies aren't compared."]}, "run_times": {"this_calculation": ["r²SCAN+rVV10 single point, 2 runs (62 atoms, spin-polarised): 53 s (9 k-points, cell with vacuum) and 58 s (36 k-points) on 16 vCPUs (AMD EPYC).", "r²SCAN+rVV10 single point (62 atoms, 9 k-points, spin-polarised, cell with vacuum): 7.9 min on 16 vCPUs (AMD EPYC).", "Together these used 2.6 vCPU-hours."]}}